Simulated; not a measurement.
{"formula": "Ti2TaCo3", "space_group": "P4/mmm", "property": "relaxed structure and formation energy", "method": {"name": "r²SCAN", "program": "dft", "known_error": "On magnetic metals in our tests, it missed measured formation enthalpies by 0.08 eV per atom and volumes by 2% on average. Its competing phases and elements may have used any of our builds. Put on one zero, their energies agreed within 0.13 meV per atom in nine of ten, but about one magnetic run in fifty ended in another state."}, "notes": ["A learned potential took the relaxation's first steps, and DFT finished it. No distortion of lower symmetry was looked for, except any that an order of spins or orbitals brings, so the crystal may be unstable against one.", "The values with spin–orbit coupling rest on a further run, with no atom moved and the spins started along c. All the others leave it out.", "The hull is built from a list of measured and predicted phases of these elements, in the same method. Most of those were relaxed by a learned potential and then loosely by DFT, which in a few left the potential's cell as it was.", "In our tests the cohesive energies of 22 transition metals missed by 0.4 eV per atom on average, and a compound carries its elements' errors in proportion.", "The states at the Fermi level are averaged over about 0.1 eV.", "A label such as Co1 counts that element's sites, in the structure's order.", "The formation energy is relative to ω-Ti (lower in r²SCAN than its usual form), bcc Ta and ferromagnetic fcc Co (lower in r²SCAN than its usual form).", "Our list of phases has no other structure of this formula, so none was compared.", "r²SCAN puts the magnetic metals Cr, Fe and Co too low in energy beside many of their compounds, so one that has been made can seem unstable, most of all where that element is among its competing phases. In our tests, the formation energies of CoSb, Co₂P, Zr₂Co, HfCo₂, FeGe, FeSi and Cr₃Si lay about 0.1 to 0.2 eV per atom above measured ones, but those of Pt's alloys with Cr or Fe (CrPt₃, FePt, FePt₃ and Fe₃Pt) lay about as far below.", "r²SCAN can give a metal moments that are too large, or that the real one lacks, and can choose the wrong order."], "structure": {"cell": {"a": 3.015, "c": 9.06}, "sites": [["Ti", "2g", 0, 0, 0.3364], ["Ta", "1a", 0, 0, 0], ["Co", "1d", 0.5, 0.5, 0.5], ["Co", "2h", 0.5, 0.5, 0.1742]], "relaxed_in": "r²SCAN", "before_relaxation": {"source": "a calculated one from the Alexandria database", "space_group": "P4/mmm", "cell": {"a": 2.918, "c": 9.436}, "sites": [["Ti", "2g", 0, 0, 0.3382], ["Ta", "1a", 0, 0, 0], ["Co", "1d", 0.5, 0.5, 0.5], ["Co", "2h", 0.5, 0.5, 0.1934]]}}, "values": {"formation_energy_eV_per_atom": -0.335, "energy_above_hull_meV_per_atom": 6, "cohesive_energy_eV_per_atom": 5.59, "band_gap_eV": 0.0, "states_at_fermi_level_per_eV_per_atom": 0.62, "unenhanced_sommerfeld_coefficient_mJ_per_K2_per_mol_of_atoms": 1.46, "density_g_per_cm3": 9.15, "volume_Å3_per_atom": 13.72, "magnetic_order": "ferromagnetic", "kind_of_order_is_decided_in_this_method": true, "net_moment_μB_per_formula_unit": 3.71, "formation_energy_with_spin_orbit_eV_per_atom": -0.337, "band_gap_with_spin_orbit_eV": 0.0, "states_at_fermi_level_with_spin_orbit_per_eV_per_atom": 0.6, "dimensions_of_bonding": 3, "is_polar": false, "nearest_neighbours_Å": {"Ti–Co": 2.59, "Ta–Co": 2.65}, "neighbours": {"Ti": "8 Co (4 at 2.59 and 4 at 2.60 Å), 5 Ti (1 at 2.96 and 4 at 3.01 Å) and 1 Ta at 3.05 Å", "Ta": "8 Co at 2.65 Å, 4 Ta at 3.01 Å and 2 Ti at 3.05 Å", "Co1": "8 Ti at 2.60 Å and 6 Co (2 at 2.95 and 4 at 3.01 Å)", "Co2": "4 Ti at 2.59 Å, 4 Ta at 2.65 Å and 5 Co (1 at 2.95 and 4 at 3.01 Å)"}, "lowest_mixture_of_other_formulas": [{"formula": "TiCo", "space_group": "Pm-3m", "share_of_atoms": 0.667, "formation_energy_eV_per_atom": -0.408, "structure_is_from": "the Materials Project"}, {"formula": "TaCo", "space_group": "Pm-3m", "share_of_atoms": 0.333, "formation_energy_eV_per_atom": -0.207, "structure_is_from": "the Materials Project"}], "energy_above_that_mixture_meV_per_atom": 6}, "run_times": {"relaxation_and_ground_state": ["The learned potential PET-OMat, first guess at the structure, which DFT may not use (6 atoms): 9 s on 4 vCPUs (AMD EPYC).", "r²SCAN single point, 17 runs: from 8 s (6 atoms, 486 k-points, light settings) to 24 s (12 atoms, 324 k-points, spin-polarised, light settings) on 4 vCPUs (AMD EPYC), summing to 4.3 min.", "r²SCAN single point, 6 runs (spin-polarised): from 11 s (12 atoms, 400 k-points, light settings) to 52 s (24 atoms, 256 k-points) on 16 vCPUs (AMD EPYC), summing to 2.2 min.", "r²SCAN relaxation, 4 runs (spin-polarised): from 12 s (6 atoms, 1,024 k-points, 4 steps) to 48 s (24 atoms, 108 k-points, 6 steps) on 16 vCPUs (AMD EPYC), summing to 1.7 min.", "r²SCAN relaxation (6 atoms, 432 k-points, spin-polarised, 6 steps): 24 s on 4 vCPUs (AMD EPYC).", "r²SCAN single point with band energies (6 atoms, 1,024 k-points, bands at 247 k-points, spin-polarised): 16 s on 16 vCPUs (AMD EPYC).", "r²SCAN single point with density of states (6 atoms, 288 k-points, 2,304-point k-mesh for the density of states, spin-polarised): 23 s on 4 vCPUs (AMD EPYC).", "r²SCAN+SOC single point with density of states (6 atoms, 288 k-points, 2,304-point k-mesh for the density of states): 23 s on 16 vCPUs (AMD EPYC).", "Together these used 94 vCPU-minutes."]}}